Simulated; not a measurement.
{"fragment": "Ta(HI)NI3", "formula": "TaHNI4", "face": "ε-TaN(10-11)", "about": "Part of a network of reactions for the thermal atomic layer deposition of TaN on itself. The slab was cut from the crystal at rev-vdW-DF2's lattice (a = 5.210, c = 2.913 Å), and is 9.2 Å thick, with its lowest 58% of atoms held and N outermost. In rev-vdW-DF2 it had the lowest surface energy of 12 endings with the film's own formula, of 4 low-index faces that aren't polar, each in its smallest cell. In rev-vdW-DF2's tests of this slab with Cl, CO and an adatom, a finer k-mesh than the energies' moved an energy of adsorption by up to 0.02 eV (0.7%), a wider cell (where the site was the same) by 0.006 eV (0.3%), and more held layers by 0.03 eV (1.1%), where the percentages are of those energies' mean size. Vibrations are taken on a rigid slab, so by the reduced mass the stretch of a bond to one of its N, other than H's, can be a quarter or more too low. The film is taken to be this form of the crystal, though it may grow in another, or be amorphous.", "method": "Plane-wave PAW DFT. rev-vdW-DF2 made the structures and vibrations, from starts that learned potentials proposed, and r²SCAN+rVV10, optB88-vdW and RPBE are single points on those structures. optB88-vdW is close kin to rev-vdW-DF2, so their agreement shows little, and RPBE has no dispersion, so it binds large fragments too weakly. A star marks what is adsorbed. Each fragment is alone in its cell on a clean face, where a film that grows is crowded and rough. Energies are electronic, with no zero-point energy unless they say so. The slab is Ta48N48, with its lowest 56 atoms held, in a cell of 1.12 nm² by 27.5 Å, with a dipole correction. Its k-mesh is 2×2 shifted for structures and 3×3 shifted for energies, which are extrapolated from a Gaussian smearing of 0.2 eV. Each energy had a search for lower electronic states. rev-vdW-DF2's also tested for a magnet, and the other methods have spin only where it found one. Free molecules and solids were relaxed in rev-vdW-DF2 too, in cells and meshes of their own, and each method has one cutoff for them and the slab. Atoms count as bonded within 1.22 times the sum of their covalent radii plus 0.1 Å, and hollows of different stacking aren't told apart. Wavenumbers are with the slab held still, so by the reduced mass the stretch of a bond to one of its atoms is too low, by up to about half where that atom is much the lighter.", "search": "The learned potential PET-MAD relaxed 112 starts, which were made by docking it at random sites. It then tried 96 changes to the lowest. Another learned potential relaxed 144 more starts. DFT relaxed 3 of the proposed structures. Its state came from none of those searches' starts, but from a second search or a saddle's descent.", "known_errors": ["Against 9 binding energies of H, O and small molecules on Ru, Rh and Ir, derived from measurements, the mean absolute error was 0.33 eV (29% of the mean size) in rev-vdW-DF2, 0.49 (43%) in r²SCAN+rVV10, 0.33 (29%) in optB88-vdW and 0.29 (25%) in RPBE. In rev-vdW-DF2, all of them were too strong. RPBE's error is mostly that of NH₃ and two alkanes, which it binds too weakly or not at all. In rev-vdW-DF2, 7 differences between them of over 0.2 eV (0.61 on average) were 25% off, and 100% had the right sign. So rev-vdW-DF2 missed our pass mark (0.2 eV and 25%, with differences under 50% off and 85% right in sign). Trends between faces are barely tested. No measured case had a halogen, a precursor or a large ligand, or was on Mo or a compound.", "In all 26 whole reactions that were checked against tabulated enthalpies (of metal halides, carbonyls and RuO₄), all four methods put the way from the gaseous precursor to the film too far uphill, by a mean 1.6 to 1.9 eV a molecule (47% to 57% of the mean size). Their spread doesn't show this error, and how it's shared among the steps is unknown.", "A random 75 early fragments were searched again, about three times as hard and from another seed. In rev-vdW-DF2 that found a state over 0.1 eV lower (3% of a mean formation energy) in 6 of them, by at most 0.8 eV. The larger ones among them had had about 50 to 65 starts on PET-MAD, where later ones have 112."], "first_starts_that_became_something_else_on_PET-MAD": {"TaNI3* + H* + I*": 32, "TaNI2* + H* + 2 I*": 26, "Ta(HI)NI2* + I*": 9, "Ta(HI)NI* + 2 I*": 6, "others": 37}, "formation_energy_eV": {"reaction": "Ta(solid) + 4 HI(g) + NH3(g) → Ta(HI)NI3* + 3 H2(g)", "rev-vdW-DF2": -7.69, "r²SCAN+rVV10": -8.3, "optB88-vdW": -8.13, "RPBE": -5.29, "range": "3.01 eV, 41% of their mean size (0.61 eV without RPBE)", "signs": "agree"}, "in_rev-vdW-DF2": {"bonded": "Ta to 1 N and 2 Ta; I to 1 Ta (×3); N to 2 Ta", "bonds_to_the_slab_Å": {"Ta1–N(s)": [2.05], "Ta1–Ta(s)": [2.85, 2.9], "I4–Ta(s)": [2.95], "I5–Ta(s)": [2.9], "I6–Ta(s)": [2.85], "N7–Ta(s)": [2.12, 2.16]}, "own_bonds_Å": {"Ta1–I2": 2.97, "I2–H3": 1.66, "Ta1–I4": 2.94, "Ta1–I5": 3.03, "Ta1–I6": 3.17, "Ta1–N7": 1.88}, "bader_charge_e": -1.19, "bader_charges_e": {"Ta1": 1.66, "I2": 0.07, "H3": -0.04, "I4": -0.48, "I5": -0.49, "I6": -0.52, "N7": -1.38}, "work_function_eV": {"clean": 4.28, "with_it": 3.79}, "d_band_centre_of_the_bonded_atoms_when_clean_eV": 0.88, "largest_move_of_a_slab_atom_Å": 0.15, "wavenumbers_cm-1": "23 32 38 40 56 66 67 73 81 101 105 109 115 126 179 244 364 399 462 748 1975", "poses_and_their_eV_above_it_on_the_structures_mesh": [["Ta to 1 N and 2 Ta; I to 1 Ta (×3); N to 2 Ta", 0.0], ["Ta to 4 Ta; I to 1 Ta (×2); N to 2 Ta", 0.92]], "structure_Å": "Ta1 0.00 0.00 1.61; I2 0.17 -0.37 4.56; H3 -1.30 0.33 4.91; I4 -2.58 1.26 2.27; I5 2.16 -2.07 2.11; I6 2.51 1.90 2.04; N7 -0.96 -1.25 0.60; Ta(s) 1.25 0.23 -0.94; Ta(s) -2.01 0.31 -0.47; N(s) -0.23 1.30 0.05; Ta(s) 3.42 -2.33 -0.49; Ta(s) 3.45 2.86 -0.48; Ta(s) -0.65 -2.36 -1.17"}, "doubts": ["Some of these results are doubtful; see the notes after them."], "notes_on_the_results": {"doubts": ["In DFT 1 of its 3 starts didn't stay whole, and the lowest of those became TaNI2* + HI* + I*, so this minimum may be a high and short-lived one, whose energy is no guide to how strongly the face binds it."]}, "run_times": ["a search for a fragment's poses with the learned potential PET-MAD (103 atoms): 925 s on 16 vCPUs (AMD EPYC).", "relaxations with a learned potential, and not DFT (103 atoms): 36 s on one shared H100.", "rev-vdW-DF2 relaxation of a slab, 4 runs (96 to 103 atoms): 72 to 892 s each on 16 vCPUs (AMD EPYC, Intel Xeon).", "rev-vdW-DF2 single point on a slab, with a search for lower electronic states, 3 runs (96 to 103 atoms): 88 to 1,128 s each on 16 vCPUs (AMD EPYC, Intel Xeon).", "r²SCAN+rVV10 single point on a slab, with a search for lower electronic states, 2 runs (96 to 103 atoms): 254 to 280 s each on 16 vCPUs (AMD EPYC).", "optB88-vdW single point on a slab, with a search for lower electronic states, 2 runs (96 to 103 atoms): 127 to 128 s each on 16 vCPUs (Intel Xeon).", "RPBE single point on a slab, with a search for lower electronic states, 2 runs (96 to 103 atoms): 103 to 126 s each on 16 vCPUs (AMD EPYC, Intel Xeon).", "rev-vdW-DF2 force constants of an adsorbate by finite differences in the DFT code, 2 runs (103 atoms): 899 to 2,152 s each on 16 vCPUs (Intel Xeon)."]}